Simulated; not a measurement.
{"formula": "CaAg2HfF8", "space_group": "Pmmm", "property": "electric field gradients and quadrupole couplings", "method": {"name": "r²SCAN", "program": "dft", "known_error": "In our tests on 74 crystals, 83 quadrupole couplings of various elements lay typically 10% from the measured ones, and within 25% four times in five, though small ones can be far off."}, "notes": ["The gradients are for atoms at rest. Vzz is the tensor's principal value of largest size. A coupling is the size of eQVzz/h, for the isotope's tabulated quadrupole moment Q (Stone, IAEA, INDC(NDS)-0833, 2021). A site's number counts its element's sites in the structure's order.", "Spin–orbit coupling is left out, which can move the gradients at and beside Hf. In our tests it moved some heavy elements' by next to nothing, and Bi's in Bi₂Se₃ by over half.", "The remaining notes are on the crystal's structure and ground state.", "r²SCAN puts Cu's and Ag's filled d levels too high, so such a compound's gap is typically 1 to 2 eV too narrow, and can close."], "caution": "Some of these results are doubtful; see the notes after them.", "structure": {"cell": {"a": 3.716, "b": 5.876, "c": 7.596}, "sites": [["Ag", "2q", 0, 0, 0.2355], ["Ca", "1f", 0.5, 0.5, 0], ["Hf", "1h", 0.5, 0.5, 0.5], ["F", "2m", 0, 0.2725, 0], ["F", "2n", 0, 0.3044, 0.5], ["F", "4v", 0.5, 0.2898, 0.2826]], "relaxed_in": "r²SCAN", "starting_structure": "a calculated one from the Alexandria database"}, "values": {"sites": {"Ag": {"Vzz_1e21_V_per_m2": -4.55, "asymmetry": 0.86}, "Ca": {"Vzz_1e21_V_per_m2": -3.5, "asymmetry": 0.8, "Vzz_axis": "along a", "isotope": "43Ca", "quadrupole_coupling_size_MHz": 3.45, "highest_NQR_line_MHz": 0.689}, "Hf": {"Vzz_1e21_V_per_m2": -21.3, "asymmetry": 0.84, "isotope": "177Hf", "quadrupole_coupling_size_MHz": 1735, "highest_NQR_line_MHz": 344}, "F1": {"Vzz_1e21_V_per_m2": -1.0, "asymmetry": 0.81}, "F2": {"Vzz_1e21_V_per_m2": 5.72, "asymmetry": 0.87}, "F3": {"Vzz_1e21_V_per_m2": 4.45, "asymmetry": 0.36}}}, "ground_state": {"method": "r²SCAN", "program": "dft", "energy_above_hull_meV_per_atom": 66, "magnetic_order": "none"}, "notes_on_the_results": {"notes": ["Where the asymmetry is near 1, Vzz's sign and axis say little."]}, "run_times": {"this_property": ["r²SCAN single point with electric field gradients (12 atoms, 240 k-points): 16 s on 4 vCPUs (AMD EPYC)."]}}